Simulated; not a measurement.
{"material": "amorphous Zr₇₃Hf₁₉Si₈ oxide", "nominal_atomic_percent": {"Hf": 6.33, "O": 66.67, "Si": 2.67, "Zr": 24.33}, "how_its_cells_were_made": "The learned potential PET-MAD-S 1.6 cooled 6 melts of about 100 atoms (starting temperature 3400 to 4100 K) at 76 to 260 K/ps, with its pressure corrected to DFT's, to 45% of their starting temperature, and then to 300 K in a few ps. VASP, in r²SCAN+rVV10 without spin, then relaxed each glass's atoms and volume at 0 K. Springs kept the hot anions from pairing. So fast a quench leaves more disorder than a real glass has, and the composition may really crystallise or unmix.", "cell": "Number 3 of 6. One cell's values scatter about the glass's.", "atoms_in_the_cell": {"Hf": 6, "O": 66, "Si": 3, "Zr": 24}, "structure": {"method": "A learned potential's quench, last relaxed in r²SCAN+rVV10 by our DFT code.", "cubic_cell_side_angstrom": 10.739, "positions_angstrom": {"Hf": [[7.56, 5.08, 3.34], [3.25, 8.88, 6.08], [0.59, 1.17, 9.39], [0.98, 3.31, 6.43], [2.45, 1.85, 1.25], [8.41, 0.06, 8.52]], "O": [[6.08, 4.0, 2.51], [5.14, 3.13, 7.91], [4.29, 4.82, 4.54], [5.6, 10.17, 8.06], [7.43, 0.26, 4.17], [9.3, 2.52, 1.12], [1.58, 2.06, 7.84], [10.27, 4.74, 6.96], [6.6, 4.03, 10.32], [4.23, 4.94, 9.49], [7.58, 1.56, 6.88], [3.18, 5.37, 1.85], [5.58, 6.29, 0.78], [8.11, 4.07, 8.23], [2.36, 4.53, 7.66], [3.21, 10.71, 0.49], [0.61, 0.89, 0.73], [8.75, 5.66, 5.0], [6.46, 6.68, 3.88], [9.94, 2.34, 5.82], [5.15, 8.51, 5.4], [10.33, 0.14, 3.99], [3.05, 8.53, 8.06], [4.96, 0.08, 3.42], [7.69, 3.22, 4.3], [5.09, 1.95, 5.25], [3.02, 6.81, 5.97], [7.82, 9.71, 6.91], [10.19, 7.62, 9.52], [3.95, 1.16, 8.76], [1.55, 2.79, 10.28], [1.17, 8.85, 6.05], [5.55, 8.58, 2.35], [10.15, 10.54, 7.18], [10.55, 9.39, 1.85], [9.07, 5.05, 2.17], [0.77, 6.14, 1.3], [9.51, 1.86, 8.92], [7.13, 7.27, 6.28], [5.63, 10.15, 0.38], [0.41, 7.33, 4.07], [5.1, 8.18, 9.55], [8.26, 10.5, 1.11], [7.7, 9.1, 9.6], [2.85, 9.42, 4.15], [7.23, 1.19, 9.87], [2.21, 0.42, 2.76], [2.2, 2.51, 5.03], [9.71, 7.36, 6.7], [7.58, 6.54, 8.8], [1.27, 4.8, 4.92], [2.5, 8.05, 2.01], [2.62, 6.91, 10.37], [3.83, 2.49, 2.89], [6.52, 4.74, 6.3], [8.53, 8.46, 4.46], [1.06, 6.82, 7.93], [3.67, 0.12, 6.31], [9.82, 4.62, 10.11], [8.12, 7.57, 1.15], [1.26, 3.25, 2.27], [6.54, 1.61, 1.59], [1.74, 10.26, 9.03], [3.95, 2.8, 0.21], [10.04, 10.16, 9.61], [5.07, 6.53, 7.6]], "Si": [[8.56, 7.23, 5.53], [2.31, 6.64, 1.19], [6.84, 0.46, 0.55]], "Zr": [[3.24, 3.09, 8.96], [5.25, 6.23, 5.51], [0.84, 9.13, 3.63], [5.37, 1.28, 7.15], [8.96, 0.41, 5.59], [0.9, 6.54, 5.85], [4.98, 4.45, 0.86], [6.54, 9.02, 4.04], [0.54, 8.94, 8.09], [9.55, 5.95, 8.55], [6.13, 4.89, 8.39], [3.34, 0.94, 4.48], [8.41, 3.72, 6.23], [10.62, 4.37, 1.25], [6.57, 8.3, 7.97], [6.11, 2.07, 3.49], [2.72, 4.12, 3.66], [8.35, 3.07, 10.11], [9.9, 0.7, 2.01], [3.08, 6.41, 8.47], [6.31, 8.03, 0.47], [9.43, 8.69, 0.3], [3.91, 9.99, 9.37], [3.78, 9.7, 2.14]]}}, "density": {"method": "The volume that VASP's r²SCAN+rVV10 gave after the learned potential's quench.", "known_error": "It was 4% from the measured density (root mean square) in 45 oxide glasses and dense films.", "g_per_cm3": 5.9}, "thermal_conductivity": {"method": "Calculated by the harmonic theory of Allen and Feldman, in r²SCAN+rVV10 without spin, by our plane-wave PAW DFT code. That relaxed the cell's atoms again at its volume, to 0.003 eV/Å, and found its force constants by perturbation theory, at 500 eV and Γ. They were interpolated to 4×4×4 wavevectors, with the long-ranged forces of the Born charges. A mode's diffusivity sums its couplings to the others by the heat flux, and we gave that sum's delta function a Gaussian's standard deviation of 1.2 meV, which is four spacings of the lower half of the modes. The modes have Bose–Einstein statistics, and the structure is frozen at every temperature. Anharmonicity, the long free paths of sound waves, any electrons' heat and a film's interfaces are left out.", "known_error": "It usually reads low, and it failed its check on films. For about 55 bulk oxide glasses at room temperature, it gave a median 0.8 of the measured value, and 0.65 to 1.1 for eight in ten. About a quarter of those were measured as diffusivities, which we multiplied by our own heat capacities. For 19 oxide and nitride films the median was 0.8 too, but that range was 0.5 to 1.6, and it predicted the changes between one laboratory's films no better than assuming none. In–Zn and In–Ga–Zn oxides read 0.45 to 0.75, and no oxide of Hf or Zr could be checked. Other temperatures are nearly unchecked, and the cold values can be much lower still, as Si₃N₄'s was at 100 K.", "at_300_k_w_per_m_k": 0.939, "along_x_y_and_z_at_300_k_w_per_m_k": [0.898, 0.987, 0.93], "by_temperature_w_per_m_k": {"100 K": 0.447, "150 K": 0.636, "200 K": 0.773, "250 K": 0.87, "300 K": 0.939, "400 K": 1.02, "500 K": 1.07, "600 K": 1.1}}, "dielectric_response": {"method": "Perturbation theory in r²SCAN+rVV10 by our DFT code, on a shifted 2×2×2 mesh, with the ions' part from the harmonic modes at Γ. One soft mode can dominate that part in a cell.", "known_error": "These weren't themselves checked against measurements. In 356 oxide cells both constants were a median 2% above those of a method in VASP, whose static constant erred by about 25% against measured oxides. That one was 1.6 to 1.8 times too high for five of nine films with much La or Zr, and only 0.4 to 0.6 of the four highest measured constants, those of Nb₂O₅, SrTa₂O₆, LaLuO₃ and a bismuth borate.", "electronic_dielectric_constant": 4.41, "static_dielectric_constant": 21.2, "mean_born_charges_e": {"Hf": 4.92, "O": -2.48, "Si": 3.7, "Zr": 5.14}}, "notes_on_the_results": {"remarks": ["1 of the 6 melts showed Bragg peaks at first, and ended amorphous only when cooled again, faster."]}, "run_times": ["r²SCAN+rVV10 relaxation, perturbation theory with a field and Allen–Feldman sums in our DFT code (99 atoms): 610 s on 16 vCPUs (AMD EPYC)."]}